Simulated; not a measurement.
{"material": "amorphous Hf₀.₉Ti₀.₁O₂ on Ga₂AsSb", "family": "amorphous insulators on silicon, germanium and other cubic channels", "design": {"channel": "Ga2AsSb", "host": "Hf", "guest": "Ti", "share": 0.1, "nitrogen": 0}, "what": "one periodic stack of amorphous Hf₀.₉Ti₀.₁O₂ and Ga₂AsSb(001), with two interfaces", "formula": "Ga48Hf42Ti5As20O106Sb20", "method": "A stack is periodic, with two abrupt interfaces on Ga₂AsSb(001), and has no native oxide, interlayer, hydrogen or fixed charge. Both of the channel's faces end in Ga. The insulator has just enough extra anions to take the electrons of the faces' cut bonds. The channel is an unstrained, ordered cell of eight atoms, and not a random alloy. The insulator was melted and quenched between the faces by the learned potential PET-MAD, with every mass set to 25 u, under restraints that keep the channel whole, its back bonds free of anions, the anions apart and the film unpolarised. Then r²SCAN relaxed it for up to about eight steps at one k-point, with the channel's inner planes held, and lined up the two sides by the potentials at their atoms. The insulator's edges are medians over 6 cells of the glass alone, which PET-MAD quenched and r²SCAN relaxed. They are from PBE0 with 1/ε∞ of exact exchange, in one snapshot of PET-MAD's zero-point and 300 K vibrations. The channel's edges are HSE06's at r²SCAN's lattice, with the valence edge raised as spin–orbit coupling raises r²SCAN's. The code is our DFT code, but for the channel's lattice and spin–orbit shift and the glass's ε∞, which are VASP's.", "check_against_measurements": {"summary": "This method failed its check, against internal photoemission from one group on 12 channels and photoemission from seven groups on silicon. Between channels, a change in the insulator's conduction edge over the channel's valence edge was 0.68 eV off (root mean square), where 0.5 was allowed and predicting no change gives 0.70. A change of insulator was 0.69 eV off for electrons, against 0.64, and 0.87 for holes, against 0.92. Without silica, both were about twice as far off as predicting no change. Against internal photoemission, the conduction edges of insulators other than silica lay 0.5 eV too low on silicon, on average, and 0.5 eV too high on germanium. Barriers for holes were 0.7 eV too high on average, and Al₂O₃'s and HfO₂'s on silicon 0.9 to 2.3 eV too high. Nine of the alloy channels weren't compared, SiGe among them. The channel's gap, which the barrier for electrons subtracts, is unchecked, as are the density, the permittivity and the bonds.", "properties": {}}, "caveats": ["The potential feels no long-range field, and it sets where the ions near the interface end up, and so the interface's dipole. Melting eight pairs again in r²SCAN moved their mean barriers by up to 0.7 eV, and the standard errors leave that out.", "A stack has a gap if r²SCAN gives it over 0.3 eV at its one k-point. The others are averaged in, and the mean is unsound if they are the majority.", "By our own rule, a cell is partly crystallised if its cations' strongest Bragg peak is over half a perfect crystal's. Glassy ones have 0.15 to 0.4 of it, and some lie between.", "The hybrid's gaps of these glasses can miss those of real films by about 2 eV either way. Silica's is 9.9 eV against a measured 8.9 (Afanas'ev and Stesmans, 2000)."], "this_stack": {"electron_barrier_ev": 2.062, "hole_barrier_ev": 3.36, "r2scan_gap_at_one_k_point_ev": 1.158}, "mean_of_all_stacks": {"electron_barrier_ev": 2.221, "hole_barrier_ev": 3.198, "percent_with_a_gap": 100.0}, "partly_crystallised": false, "strongest_bragg_peak_of_the_cations": 0.19, "mean_atom_of_the_channel_faces": {"bonds_to_insulator_anions": 2.062, "bonds_to_insulator_cations": 0.125, "bonds_along_the_face": 0.0, "share_with_under_four_bonds": 0.0}, "largest_force_left_ev_angstrom": 0.064, "quench_ps": 13.8, "structure_from_learned_potential": {"lattice_angstrom": [[11.814, 0.0, 0.0], [0.0, 11.814, 0.0], [0.0, 0.0, 31.92]], "sites_fractional": [["Ga", 0.0325, 0.0027, 0.4597], ["Ga", 0.2165, 0.2296, 0.4625], ["Ga", 0.033, 0.5524, 0.4831], ["Ga", 0.2539, 0.7605, 0.4634], ["Ga", 0.5126, 0.999, 0.4676], ["Ga", 0.6994, 0.2367, 0.4538], ["Ga", 0.5489, 0.5308, 0.4708], ["Ga", 0.7394, 0.7573, 0.4615], ["As", 0.116, 0.3772, 0.4213], ["Sb", 0.3738, 0.1205, 0.4198], ["As", 0.1349, 0.8736, 0.4134], ["Sb", 0.3827, 0.6178, 0.4226], ["As", 0.6184, 0.3887, 0.4139], ["Sb", 0.8779, 0.128, 0.4206], ["As", 0.6186, 0.8731, 0.417], ["Sb", 0.8896, 0.6267, 0.4211], ["Ga", 0.0111, 0.2533, 0.3721], ["Ga", 0.2455, 0.0037, 0.3692], ["Ga", 0.0114, 0.749, 0.3701], ["Ga", 0.241, 0.4919, 0.3742], ["Ga", 0.5044, 0.2482, 0.3709], ["Ga", 0.7428, 0.0016, 0.3724], ["Ga", 0.5047, 0.7446, 0.3715], ["Ga", 0.7495, 0.5052, 0.3711], ["As", 0.125, 0.125, 0.3238], ["Sb", 0.375, 0.375, 0.3238], ["As", 0.125, 0.625, 0.3238], ["Sb", 0.375, 0.875, 0.3238], ["As", 0.625, 0.125, 0.3238], ["Sb", 0.875, 0.375, 0.3238], ["As", 0.625, 0.625, 0.3238], ["Sb", 0.875, 0.875, 0.3238], ["Ga", 0.0087, 0.0, 0.2776], ["Ga", 0.2413, 0.25, 0.2776], ["Ga", 0.0087, 0.5, 0.2776], ["Ga", 0.2413, 0.75, 0.2776], ["Ga", 0.5087, 0.0, 0.2776], ["Ga", 0.7413, 0.25, 0.2776], ["Ga", 0.5087, 0.5, 0.2776], ["Ga", 0.7413, 0.75, 0.2776], ["As", 0.125, 0.375, 0.2313], ["Sb", 0.375, 0.125, 0.2313], ["As", 0.125, 0.875, 0.2313], ["Sb", 0.375, 0.625, 0.2313], ["As", 0.625, 0.375, 0.2313], ["Sb", 0.875, 0.125, 0.2313], ["As", 0.625, 0.875, 0.2313], ["Sb", 0.875, 0.625, 0.2313], ["Ga", 0.0087, 0.25, 0.1851], ["Ga", 0.2413, 0.0, 0.1851], ["Ga", 0.0087, 0.75, 0.1851], ["Ga", 0.2413, 0.5, 0.1851], ["Ga", 0.5087, 0.25, 0.1851], ["Ga", 0.7413, 0.0, 0.1851], ["Ga", 0.5087, 0.75, 0.1851], ["Ga", 0.7413, 0.5, 0.1851], ["As", 0.125, 0.125, 0.1388], ["Sb", 0.375, 0.375, 0.1388], ["As", 0.125, 0.625, 0.1388], ["Sb", 0.375, 0.875, 0.1388], ["As", 0.625, 0.125, 0.1388], ["Sb", 0.875, 0.375, 0.1388], ["As", 0.625, 0.625, 0.1388], ["Sb", 0.875, 0.875, 0.1388], ["Ga", 0.998, 0.0124, 0.0943], ["Ga", 0.2381, 0.2571, 0.0914], ["Ga", 0.0071, 0.5018, 0.0902], ["Ga", 0.2402, 0.7528, 0.093], ["Ga", 0.511, 0.9967, 0.0895], ["Ga", 0.7397, 0.2465, 0.0936], ["Ga", 0.5077, 0.4987, 0.0911], ["Ga", 0.7425, 0.7471, 0.0921], ["As", 0.1278, 0.388, 0.0418], ["Sb", 0.3606, 0.1243, 0.0438], ["As", 0.1166, 0.8871, 0.0544], ["Sb", 0.3815, 0.6359, 0.0456], ["As", 0.6233, 0.3624, 0.0476], ["Sb", 0.8667, 0.1287, 0.0437], ["As", 0.6389, 0.8698, 0.0429], ["Sb", 0.8694, 0.6224, 0.0416], ["Ga", 0.0176, 0.2454, 0.0014], ["Ga", 0.1937, 0.021, 0.0008], ["Ga", 0.9977, 0.778, 0.0068], ["Ga", 0.2153, 0.5627, 0.9984], ["Ga", 0.4992, 0.2447, 0.997], ["Ga", 0.7789, 0.9751, 0.991], ["Ga", 0.5452, 0.7177, 0.9966], ["Ga", 0.7281, 0.4896, 0.9995], ["O", 0.395, 0.0346, 0.8133], ["O", 0.0393, 0.4694, 0.7521], ["O", 0.5909, 0.5581, 0.7868], ["O", 0.6697, 0.6301, 0.4876], ["Hf", 0.418, 0.7073, 0.6465], ["Hf", 0.939, 0.2311, 0.903], ["Hf", 0.872, 0.2165, 0.7151], ["Hf", 0.5925, 0.8301, 0.7081], ["O", 0.8821, 0.5905, 0.8422], ["O", 0.5538, 0.9206, 0.7637], ["O", 0.1341, 0.1024, 0.488], ["O", 0.7124, 0.7243, 0.8352], ["O", 0.0746, 0.0643, 0.7936], ["O", 0.9308, 0.9364, 0.8711], ["O", 0.2609, 0.7708, 0.6466], ["Hf", 0.6576, 0.5672, 0.6425], ["O", 0.87, 0.0878, 0.9283], ["Hf", 0.325, 0.5718, 0.8841], ["O", 0.786, 0.8016, 0.5154], ["O", 0.6396, 0.2939, 0.8023], ["O", 0.8657, 0.3712, 0.6814], ["Hf", 0.3641, 0.2669, 0.7307], ["O", 0.3955, 0.3082, 0.6735], ["O", 0.6849, 0.4157, 0.6157], ["Hf", 0.3708, 0.9048, 0.5526], ["O", 0.9904, 0.0233, 0.5882], ["O", 0.0743, 0.7622, 0.8175], ["O", 0.4714, 0.3777, 0.7598], ["Hf", 0.5826, 0.4859, 0.9227], ["O", 0.1396, 0.6801, 0.4946], ["O", 0.3064, 0.2774, 0.5055], ["O", 0.7013, 0.2198, 0.5799], ["O", 0.8633, 0.1687, 0.6498], ["O", 0.4651, 0.1278, 0.9557], ["Ti", 0.0914, 0.44, 0.5755], ["O", 0.3662, 0.8561, 0.9709], ["O", 0.7997, 0.9322, 0.6104], ["Hf", 0.8198, 0.3085, 0.6166], ["O", 0.5102, 0.3418, 0.9519], ["O", 0.065, 0.126, 0.887], ["O", 0.9493, 0.5833, 0.9201], ["O", 0.3021, 0.7497, 0.8836], ["O", 0.8143, 0.1862, 0.8588], ["O", 0.439, 0.2643, 0.8346], ["Hf", 0.0046, 0.9232, 0.8169], ["Hf", 0.8034, 0.3237, 0.8209], ["Hf", 0.3012, 0.2413, 0.5626], ["O", 0.317, 0.5503, 0.6696], ["O", 0.1704, 0.9402, 0.9507], ["Hf", 0.182, 0.7676, 0.7673], ["O", 0.6266, 0.4973, 0.6963], ["Hf", 0.7662, 0.6184, 0.7918], ["O", 0.4789, 0.142, 0.7492], ["Hf", 0.1263, 0.0431, 0.5502], ["O", 0.2676, 0.1169, 0.7349], ["O", 0.916, 0.273, 0.7776], ["O", 0.1214, 0.6963, 0.7148], ["Hf", 0.6385, 0.3891, 0.7416], ["O", 0.8925, 0.3807, 0.8713], ["O", 0.0787, 0.1112, 0.9811], ["O", 0.4903, 0.6219, 0.9024], ["Hf", 0.1027, 0.052, 0.7301], ["Hf", 0.381, 0.425, 0.6303], ["Hf", 0.7228, 0.0574, 0.888], ["O", 0.8195, 0.6189, 0.6658], ["Hf", 0.0803, 0.7284, 0.5524], ["O", 0.6485, 0.4348, 0.8649], ["O", 0.2413, 0.3886, 0.5968], ["O", 0.1904, 0.8683, 0.5607], ["O", 0.6369, 0.0977, 0.4708], ["O", 0.5187, 0.0067, 0.5296], ["Hf", 0.8677, 0.9189, 0.5493], ["O", 0.8471, 0.8979, 0.7901], ["O", 0.2954, 0.1731, 0.8908], ["Hf", 0.0319, 0.6585, 0.8705], ["Hf", 0.4942, 0.9547, 0.9498], ["O", 0.1508, 0.2729, 0.8132], ["O", 0.0574, 0.22, 0.7218], ["O", 0.9546, 0.3806, 0.594], ["O", 0.4547, 0.3178, 0.5858], ["O", 0.7492, 0.473, 0.5405], ["O", 0.3949, 0.5524, 0.8245], ["Hf", 0.0103, 0.9679, 0.9254], ["O", 0.2755, 0.593, 0.9452], ["O", 0.1378, 0.2046, 0.5678], ["O", 0.9681, 0.3127, 0.954], ["O", 0.0729, 0.7906, 0.9092], ["O", 0.7824, 0.0526, 0.5309], ["O", 0.7101, 0.6199, 0.9072], ["O", 0.1296, 0.7001, 0.9878], ["O", 0.0088, 0.9333, 0.5132], ["Hf", 0.926, 0.0105, 0.6467], ["Hf", 0.6086, 0.3754, 0.5559], ["O", 0.957, 0.8266, 0.6685], ["Ti", 0.8316, 0.5187, 0.8983], ["O", 0.4274, 0.4194, 0.8879], ["O", 0.74, 0.6615, 0.5898], ["O", 0.4721, 0.7069, 0.7191], ["Hf", 0.1917, 0.1294, 0.8457], ["O", 0.7487, 0.4363, 0.9446], ["O", 0.1623, 0.5621, 0.8663], ["O", 0.0657, 0.5162, 0.6726], ["O", 0.4532, 0.9409, 0.8927], ["O", 0.5806, 0.7994, 0.9484], ["Ti", 0.6507, 0.1183, 0.5324], ["O", 0.6806, 0.8985, 0.8749], ["O", 0.6002, 0.7337, 0.6533], ["O", 0.0851, 0.4413, 0.5204], ["O", 0.461, 0.9271, 0.6913], ["O", 0.0366, 0.8798, 0.7489], ["Hf", 0.8178, 0.7703, 0.6317], ["O", 0.6767, 0.0477, 0.8194], ["O", 0.3515, 0.847, 0.4959], ["O", 0.6705, 0.0115, 0.9504], ["O", 0.5974, 0.5723, 0.9822], ["O", 0.7029, 0.7618, 0.7559], ["O", 0.1951, 0.9533, 0.8469], ["Hf", 0.6743, 0.8781, 0.8078], ["O", 0.6463, 0.2696, 0.5088], ["Hf", 0.9267, 0.5193, 0.7033], ["O", 0.4891, 0.5588, 0.6207], ["O", 0.3025, 0.0632, 0.564], ["O", 0.1152, 0.5933, 0.5844], ["O", 0.9165, 0.046, 0.7136], ["Hf", 0.391, 0.9835, 0.7444], ["O", 0.5055, 0.7784, 0.831], ["Hf", 0.608, 0.7424, 0.8874], ["O", 0.4289, 0.7977, 0.5937], ["O", 0.3391, 0.8248, 0.7852], ["Hf", 0.5386, 0.1412, 0.8095], ["Hf", 0.444, 0.2384, 0.9017], ["Hf", 0.1366, 0.8324, 0.676], ["O", 0.5143, 0.4713, 0.5207], ["O", 0.7567, 0.8656, 0.6872], ["O", 0.9168, 0.89, 0.973], ["Hf", 0.1949, 0.5315, 0.7131], ["O", 0.5798, 0.1511, 0.8806], ["O", 0.2284, 0.3716, 0.7384], ["Ti", 0.7806, 0.6172, 0.5349], ["Ti", 0.0825, 0.3228, 0.7659], ["Hf", 0.5091, 0.4211, 0.8261], ["O", 0.2773, 0.6246, 0.7613], ["O", 0.9378, 0.6257, 0.5252], ["Hf", 0.3565, 0.8875, 0.8466], ["O", 0.8905, 0.659, 0.7468], ["O", 0.7101, 0.2462, 0.7234], ["O", 0.9442, 0.7842, 0.5855], ["O", 0.0955, 0.0006, 0.6667], ["Hf", 0.2309, 0.7792, 0.9418], ["Hf", 0.4459, 0.6687, 0.7808], ["O", 0.2296, 0.9039, 0.7249], ["O", 0.781, 0.4521, 0.7721], ["Hf", 0.8718, 0.825, 0.732]]}, "structure_after_r2scan": {"lattice_angstrom": [[11.814, 0.0, 0.0], [0.0, 11.814, 0.0], [0.0, 0.0, 31.92]], "sites_fractional": [["Ga", 0.031, 0.0038, 0.4578], ["Ga", 0.2158, 0.232, 0.4609], ["Ga", 0.0307, 0.5521, 0.4809], ["Ga", 0.2518, 0.7606, 0.4607], ["Ga", 0.5139, 0.0003, 0.4658], ["Ga", 0.7006, 0.2398, 0.4529], ["Ga", 0.5497, 0.5324, 0.4698], ["Ga", 0.7403, 0.7599, 0.4602], ["As", 0.1132, 0.3788, 0.4207], ["Sb", 0.374, 0.1225, 0.4196], ["As", 0.134, 0.8754, 0.412], ["Sb", 0.3826, 0.6174, 0.4223], ["As", 0.6187, 0.3908, 0.4132], ["Sb", 0.8768, 0.13, 0.4205], ["As", 0.618, 0.8737, 0.416], ["Sb", 0.8891, 0.6307, 0.4202], ["Ga", 0.0106, 0.2527, 0.3715], ["Ga", 0.2473, 0.0052, 0.3687], ["Ga", 0.012, 0.75, 0.3691], ["Ga", 0.2406, 0.4922, 0.3739], ["Ga", 0.5047, 0.2488, 0.3705], ["Ga", 0.7431, 0.0027, 0.3721], ["Ga", 0.5035, 0.7436, 0.371], ["Ga", 0.7505, 0.5063, 0.3707], ["As", 0.125, 0.125, 0.3238], ["Sb", 0.375, 0.375, 0.3238], ["As", 0.125, 0.625, 0.3238], ["Sb", 0.375, 0.875, 0.3238], ["As", 0.625, 0.125, 0.3238], ["Sb", 0.875, 0.375, 0.3238], ["As", 0.625, 0.625, 0.3238], ["Sb", 0.875, 0.875, 0.3238], ["Ga", 0.0087, 0.0, 0.2776], ["Ga", 0.2413, 0.25, 0.2776], ["Ga", 0.0087, 0.5, 0.2776], ["Ga", 0.2413, 0.75, 0.2776], ["Ga", 0.5087, 0.0, 0.2776], ["Ga", 0.7413, 0.25, 0.2776], ["Ga", 0.5087, 0.5, 0.2776], ["Ga", 0.7413, 0.75, 0.2776], ["As", 0.125, 0.375, 0.2313], ["Sb", 0.375, 0.125, 0.2313], ["As", 0.125, 0.875, 0.2313], ["Sb", 0.375, 0.625, 0.2313], ["As", 0.625, 0.375, 0.2313], ["Sb", 0.875, 0.125, 0.2313], ["As", 0.625, 0.875, 0.2313], ["Sb", 0.875, 0.625, 0.2313], ["Ga", 0.0087, 0.25, 0.1851], ["Ga", 0.2413, 0.0, 0.1851], ["Ga", 0.0087, 0.75, 0.1851], ["Ga", 0.2413, 0.5, 0.1851], ["Ga", 0.5087, 0.25, 0.1851], ["Ga", 0.7413, 0.0, 0.1851], ["Ga", 0.5087, 0.75, 0.1851], ["Ga", 0.7413, 0.5, 0.1851], ["As", 0.125, 0.125, 0.1388], ["Sb", 0.375, 0.375, 0.1388], ["As", 0.125, 0.625, 0.1388], ["Sb", 0.375, 0.875, 0.1388], ["As", 0.625, 0.125, 0.1388], ["Sb", 0.875, 0.375, 0.1388], ["As", 0.625, 0.625, 0.1388], ["Sb", 0.875, 0.875, 0.1388], ["Ga", 0.9976, 0.0124, 0.0943], ["Ga", 0.2372, 0.2576, 0.0913], ["Ga", 0.0064, 0.5018, 0.0901], ["Ga", 0.2406, 0.7533, 0.0926], ["Ga", 0.5086, 0.9984, 0.0893], ["Ga", 0.7385, 0.2472, 0.0932], ["Ga", 0.5064, 0.4989, 0.0909], ["Ga", 0.7418, 0.7468, 0.0919], ["As", 0.1262, 0.3877, 0.0409], ["Sb", 0.356, 0.1231, 0.0426], ["As", 0.1159, 0.8873, 0.0534], ["Sb", 0.3785, 0.6342, 0.0442], ["As", 0.6208, 0.3625, 0.0467], ["Sb", 0.864, 0.1266, 0.0435], ["As", 0.6352, 0.8704, 0.0426], ["Sb", 0.8673, 0.6216, 0.041], ["Ga", 0.0126, 0.2445, 0.0011], ["Ga", 0.1887, 0.0212, 0.9994], ["Ga", 0.9939, 0.7781, 0.0067], ["Ga", 0.2108, 0.5619, 0.9976], ["Ga", 0.4952, 0.2452, 0.9967], ["Ga", 0.7727, 0.9745, 0.9909], ["Ga", 0.5419, 0.7185, 0.9964], ["Ga", 0.7255, 0.4894, 0.9988], ["O", 0.3992, 0.0313, 0.8123], ["O", 0.036, 0.4712, 0.7506], ["O", 0.5876, 0.5558, 0.7857], ["O", 0.6689, 0.6335, 0.4863], ["Hf", 0.4132, 0.7035, 0.6418], ["Hf", 0.9306, 0.2362, 0.9038], ["Hf", 0.8673, 0.2164, 0.7139], ["Hf", 0.5864, 0.8276, 0.7073], ["O", 0.8791, 0.5933, 0.8408], ["O", 0.5509, 0.9196, 0.7624], ["O", 0.133, 0.1038, 0.4854], ["O", 0.7054, 0.7232, 0.834], ["O", 0.0673, 0.0658, 0.7931], ["O", 0.9256, 0.9458, 0.8708], ["O", 0.2597, 0.7763, 0.645], ["Hf", 0.6547, 0.5692, 0.6408], ["O", 0.864, 0.0921, 0.9285], ["Hf", 0.32, 0.5716, 0.8837], ["O", 0.7856, 0.8058, 0.5139], ["O", 0.6359, 0.2964, 0.8013], ["O", 0.8647, 0.3716, 0.6798], ["Hf", 0.3601, 0.2675, 0.7298], ["O", 0.3938, 0.3057, 0.6726], ["O", 0.6868, 0.4192, 0.6138], ["Hf", 0.3693, 0.9035, 0.5493], ["O", 0.9921, 0.0222, 0.5868], ["O", 0.0689, 0.7641, 0.8168], ["O", 0.4661, 0.3782, 0.7587], ["Hf", 0.5781, 0.4867, 0.9226], ["O", 0.1372, 0.6801, 0.4919], ["O", 0.3039, 0.2806, 0.5044], ["O", 0.7028, 0.2222, 0.578], ["O", 0.8637, 0.1706, 0.6483], ["O", 0.4616, 0.1282, 0.9545], ["Ti", 0.0917, 0.4416, 0.5738], ["O", 0.3597, 0.8563, 0.9696], ["O", 0.8005, 0.9326, 0.6092], ["Hf", 0.8208, 0.3115, 0.6157], ["O", 0.5086, 0.341, 0.951], ["O", 0.0582, 0.1364, 0.8865], ["O", 0.9462, 0.5847, 0.9191], ["O", 0.2978, 0.7499, 0.8827], ["O", 0.8067, 0.1901, 0.8585], ["O", 0.4359, 0.2644, 0.8339], ["Hf", 0.9989, 0.9249, 0.8169], ["Hf", 0.7995, 0.325, 0.8202], ["Hf", 0.3005, 0.2403, 0.5609], ["O", 0.3109, 0.5496, 0.6667], ["O", 0.165, 0.9407, 0.9491], ["Hf", 0.1774, 0.7677, 0.7666], ["O", 0.6268, 0.4965, 0.6944], ["Hf", 0.764, 0.6202, 0.791], ["O", 0.4756, 0.1426, 0.7483], ["Hf", 0.1264, 0.0433, 0.5477], ["O", 0.2632, 0.1178, 0.7348], ["O", 0.9117, 0.2748, 0.7763], ["O", 0.1204, 0.6991, 0.7129], ["Hf", 0.6338, 0.3931, 0.7413], ["O", 0.8887, 0.3837, 0.8699], ["O", 0.0719, 0.1099, 0.9785], ["O", 0.4868, 0.622, 0.901], ["Hf", 0.099, 0.0533, 0.7302], ["Hf", 0.3783, 0.4215, 0.629], ["Hf", 0.7197, 0.0571, 0.8875], ["O", 0.8164, 0.6193, 0.664], ["Hf", 0.0796, 0.7284, 0.5499], ["O", 0.6442, 0.4364, 0.8642], ["O", 0.2398, 0.3879, 0.5948], ["O", 0.1902, 0.8672, 0.5573], ["O", 0.637, 0.1005, 0.4692], ["O", 0.5198, 0.0061, 0.5274], ["Hf", 0.8676, 0.9218, 0.5479], ["O", 0.8433, 0.8975, 0.7896], ["O", 0.2914, 0.175, 0.8898], ["Hf", 0.0281, 0.6588, 0.8695], ["Hf", 0.4884, 0.9545, 0.9501], ["O", 0.1508, 0.2749, 0.8105], ["O", 0.052, 0.2201, 0.7205], ["O", 0.9548, 0.3816, 0.5923], ["O", 0.4538, 0.3182, 0.5841], ["O", 0.7491, 0.4749, 0.5383], ["O", 0.3896, 0.5523, 0.8238], ["Hf", 0.0042, 0.9732, 0.9266], ["O", 0.2702, 0.5919, 0.944], ["O", 0.1375, 0.2033, 0.5656], ["O", 0.963, 0.3163, 0.9545], ["O", 0.0682, 0.7919, 0.9071], ["O", 0.7837, 0.0555, 0.5286], ["O", 0.7075, 0.6217, 0.9064], ["O", 0.1245, 0.6985, 0.9864], ["O", 0.0074, 0.9343, 0.511], ["Hf", 0.9264, 0.013, 0.6451], ["Hf", 0.6079, 0.3772, 0.5548], ["O", 0.9566, 0.8299, 0.6673], ["Ti", 0.8273, 0.5201, 0.8983], ["O", 0.423, 0.4199, 0.8874], ["O", 0.7376, 0.6644, 0.5885], ["O", 0.471, 0.7051, 0.7207], ["Hf", 0.1839, 0.1339, 0.846], ["O", 0.7455, 0.4363, 0.9434], ["O", 0.1579, 0.5624, 0.8646], ["O", 0.0596, 0.5209, 0.6715], ["O", 0.4489, 0.9419, 0.8928], ["O", 0.5766, 0.7999, 0.9478], ["Ti", 0.6507, 0.1197, 0.5308], ["O", 0.6769, 0.8985, 0.8736], ["O", 0.5869, 0.7311, 0.652], ["O", 0.0837, 0.443, 0.5189], ["O", 0.4565, 0.9274, 0.691], ["O", 0.0328, 0.8816, 0.7481], ["Hf", 0.8217, 0.7706, 0.63], ["O", 0.675, 0.0477, 0.8181], ["O", 0.3492, 0.849, 0.4928], ["O", 0.666, 0.0111, 0.9494], ["O", 0.5956, 0.5733, 0.9808], ["O", 0.7006, 0.7631, 0.755], ["O", 0.1922, 0.9593, 0.8462], ["Hf", 0.6696, 0.8784, 0.8072], ["O", 0.644, 0.2718, 0.5074], ["Hf", 0.9217, 0.5208, 0.7027], ["O", 0.4869, 0.5533, 0.6182], ["O", 0.3027, 0.0626, 0.5601], ["O", 0.1162, 0.5942, 0.5822], ["O", 0.9098, 0.0453, 0.7125], ["Hf", 0.3893, 0.9851, 0.7442], ["O", 0.501, 0.7804, 0.8305], ["Hf", 0.6041, 0.7431, 0.8871], ["O", 0.4238, 0.7886, 0.5888], ["O", 0.3331, 0.8233, 0.7856], ["Hf", 0.5373, 0.1426, 0.809], ["Hf", 0.4411, 0.2373, 0.9012], ["Hf", 0.1364, 0.8361, 0.6754], ["O", 0.5154, 0.4745, 0.5199], ["O", 0.7516, 0.8587, 0.685], ["O", 0.9114, 0.8907, 0.9722], ["Hf", 0.1911, 0.533, 0.7115], ["O", 0.5757, 0.1499, 0.879], ["O", 0.2228, 0.3714, 0.7348], ["Ti", 0.7787, 0.6195, 0.5336], ["Ti", 0.0781, 0.3238, 0.7642], ["Hf", 0.5044, 0.4215, 0.8261], ["O", 0.2717, 0.6245, 0.76], ["O", 0.9356, 0.6268, 0.5231], ["Hf", 0.3522, 0.8891, 0.8466], ["O", 0.888, 0.6619, 0.7452], ["O", 0.7071, 0.2506, 0.7224], ["O", 0.9449, 0.7845, 0.5834], ["O", 0.0935, 0.0045, 0.6666], ["Hf", 0.2243, 0.7792, 0.941], ["Hf", 0.4409, 0.6694, 0.7813], ["O", 0.2266, 0.905, 0.725], ["O", 0.779, 0.4547, 0.7707], ["Hf", 0.8674, 0.8281, 0.7309]]}, "definitions": "The barrier for holes is the channel's valence edge less the insulator's, and that for electrons is the insulator's conduction edge less the channel's. By our own rule, the glass's valence edge passes over one filled level for every 20 anions, which in oxides usually puts it 0.2 to 0.7 eV under the highest, and with nitrogen can put it further. Its conduction edge passes over up to as many empty levels that are spread over fewer than ten atoms.", "run_times": ["r²SCAN and HSE06 on the channel's crystal in our DFT code (8 atoms): 91 s on 16 vCPUs (AMD EPYC).", "melt, quench and vibrations of the glass with PET-MAD, 6 runs (99 atoms): 1,401 to 1,451 s each on 4 vCPUs (AMD EPYC).", "r²SCAN relaxation of the glass in our DFT code, 6 runs (99 atoms): 182 to 562 s each on 16 vCPUs (AMD EPYC).", "levels of the glass in our DFT code, once with HSE06 and twice with dielectric-dependent PBE0, 6 runs (99 atoms): 435 to 839 s each on 16 vCPUs (AMD EPYC, Intel Xeon).", "melt and quench of the insulator on the channel with PET-MAD, 10 runs (241 atoms): 654 to 1,699 s each on 16 vCPUs (AMD EPYC, Intel Xeon).", "r²SCAN relaxation of the stack in our DFT code, 10 runs (241 atoms): 310 to 653 s each on 16 vCPUs (AMD EPYC, Intel Xeon)."]}